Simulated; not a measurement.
{"formula": "InN", "space_group": "P6_3mc", "property": "the electronic and static permittivities, Born charges and optical vibrations at Γ", "method": {"name": "the dielectric response, starting from the crystal as relaxed in r²SCAN+D3", "program": "our DFT code", "as_run": ["Our DFT code calculated the response to a field and the vibrations at Γ by perturbation theory in r²SCAN+D3, for the relaxed crystal. The k-mesh may be coarse for the vibrations. It wasn't refined further, since a small error in their forces would change the static permittivity by under 4%."], "in_general": "Perturbation theory gives the electronic permittivity and, except in most magnets, the Born charges. Where it can't take the ground state's functional, another stands in. Harmonic vibrations give the ions' part. Against measurements, r²SCAN's electronic permittivity was typically 5% off (HSE06's 2%), at worst 31% high or 66% low, and the top frequency 3%. Across 120 crystals, r²SCAN's static permittivity was typically 4% off below 20, and 21% above. Our DFT code gives the electrons' response and force constants. A repeat uses VASP. Our own scripts take slopes where runs give only forces or Berry phases, impose symmetry and sum rules, find the modes, and apply Gonze and Lee's formulas.", "caveats": ["In our tests r²SCAN's ε∞ was 7% above measurement in GaAs, but 29% in Cu₂O, whose band edge has d states."]}, "caution": "Some of these results are doubtful; see the notes after them.", "structure": {"cell": {"a": 3.537, "c": 5.703}, "sites": [["In", "2b", "1/3", "2/3", 0], ["N", "2b", "1/3", "2/3", 0.3795]], "relaxed_in": "r²SCAN+D3", "starting_structure": "a measured one from the Crystallography Open Database"}, "values": {"electronic_permittivity": null, "static_permittivity": null, "refractive_index": null, "birefringence": null, "lowest_optical_vibration_at_Γ_in_cm⁻¹": null, "highest_vibration_at_Γ_without_the_longitudinal_shift_in_cm⁻¹": null, "highest_vibration_at_Γ_with_the_longitudinal_shift_in_cm⁻¹": null}, "notes_on_the_results": {"notes": ["Our DFT code calculated the response to a field and the vibrations at Γ by perturbation theory in r²SCAN+D3, for the relaxed crystal. The k-mesh may be coarse for the vibrations. It wasn't refined further, since a small error in their forces would change the static permittivity by under 4%.", "This tool's values are printed only as calculated, and are too unsure to count as results. In r²SCAN+D3 the gap is only 0.09 eV, which is under the limit that we set for relying on the response to a field.", "Electronic permittivity ε∞, with the ions held: 11.17 in the plane of a and b and 10.85 along c, with a mean of 11.06. Well below the gap and above the vibrations, the mean gives a refractive index of 3.326, and the birefringence is 0.047, with the lower index for a field along c. In r²SCAN+D3, whose gaps are usually too narrow, the least direct gap is only 0.09 eV, so the index and the figures that follow from it may be too large. In our tests r²SCAN's ε∞ was 7% above measurement in GaAs, but 29% in Cu₂O, whose band edge has d states.", "Born charges in e, as means over directions: In +2.95, N −2.95. For a shift and a field along c they are +3.06 and −3.06.", "Static permittivity, with the ions free and the cell held: 15.9 in the plane of a and b and 16.8 along c, with a mean of 16.2. Of the 5.11 that the ions add to the mean, 3.12 comes from the vibration at 476 cm⁻¹ (kinetic energy 89% N and 11% In) and 1.98 from that at 448 cm⁻¹ (89% N and 11% In). The polar vibrations' mean frequency, weighted by what each adds and taken over inverse squares, is 465 cm⁻¹.", "Optical vibrations at Γ, without the longitudinal shift, in cm⁻¹: 86 (×2), 227, 448*, 476* (×2), 492 (×2), 580. Those marked * are infrared-active. The lowest one's kinetic energy is 92% In, and the highest one's 99% N. With the field that a long polar wave brings, the polar vibrations reach 568 cm⁻¹ at most, so the highest frequency is still the 580 of one that isn't polar."], "on_the_method": {"caveats": ["This tool's values are printed only as calculated, and are too unsure to count as results.", "In r²SCAN+D3, whose gaps are usually too narrow, the least direct gap is only 0.09 eV, so the index and the figures that follow from it may be too large."]}}, "run_times": {"this_calculation": ["Our DFT code, r²SCAN+D3 DFPT Γ-point phonons, permittivity and Born charges with their ground state (4 atoms, 847 k-points, 5,808-point non-uniform k-mesh for the field's response in a reduced basis): 99 s on 16 vCPUs (Intel Xeon)."]}}